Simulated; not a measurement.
{"material": "amorphous SiO₂/largely crystalline HfO₂ with an oxide layer of 75% B and 25% Ce", "family": "dipole layers between amorphous silica and largely crystalline hafnia", "design": {"dopant": "B", "codopant": "Ce", "share": 25}, "added_cations_1e14_per_cm2": {"B": 5.44, "Ce": 1.81}, "method": "Learned potentials made this structure. NEP89 quenched the two films, and PET-MAD relaxed them, and then, with every mass set to 25 u, melted the middle of the stack at 5000 K, held it at 3200 K for 4.5 ps, cooled it to 1400 K in 9 ps and then to 100 K, and relaxed it. r²SCAN at 500 eV (PAW, Γ point, dipole correction) then relaxed it for up to 12 steps, towards 0.12 eV/Å. Atoms tagged 0 stayed where the potentials put them, and those tagged 2 moved as one body. The undoped stacks' and crystalline oxides' values were calculated beforehand in the DFT code, with the same PAW files. A threshold shift is the vacuum step of a blank, which is the same stack with a layer of HfO₂, less this stack's.", "check_against_measurements": "This method missed its check: for six elements, differences between mean shifts were 0.32 V off, where 0.25 was allowed and predicting no change gives 0.44. That supports a large change's direction, and not its size. The other quantities are unchecked. No measured shift was compared for B. No measured shift was compared for Ce.", "limits": "There is no silicon channel, gate metal or fixed charge, and the layer was put at the interface by hand. The potentials have no explicit long-range electrostatics. PET-MAD's energies favour large dipoles more than r²SCAN's do, so it probably exaggerates differences between layers. The slab's free faces can set its gap. The melt's height is fixed by an assumed volume for each oxide, which the added thickness mostly repeats.", "note": "This is one small glass. Its step scatters from glass to glass by 0.6 to 1.2 V, depending on the layer, so only the mean of many is a prediction. A state's shares are as the DFT code divides it among the atoms, and another division would give other shares.", "zero_of_the_shifts": "The blank only adds HfO₂ to HfO₂, which should shift nothing, yet its vacuum step lies 0.26 ± 0.05 V from that of the stack with no layer, for an unknown cause. So the zero of these shifts is unsure by about that much, and those from the blank were mostly more negative than the measured ones.", "threshold_shift_of_all_cells_V": {"mean": -0.508, "standard_error": 0.073, "cells": 122, "mean_from_the_stack_with_no_layer": -0.241}, "r2SCAN": {"vacuum_step_hafnia_less_silica_eV": -0.505, "slab_gap_eV": 1.057, "highest_filled_state_shares": {"O": 0.96, "Si": 0.0, "Hf": 0.04, "B": 0.0, "Ce": 0.0}, "lowest_empty_state_shares": {"O": 0.03, "Si": 0.0, "Hf": 0.0, "B": 0.0, "Ce": 0.97}, "threshold_shift_V": -0.918, "largest_force_left_eV_per_angstrom": 0.078, "dopants": {"B": {"effective_coordination_number": 2.79, "oxygen_bond_angstrom": 1.351, "share_of_its_oxygens_on_Si": 0.12, "share_of_its_oxygens_on_Hf": 0.75}, "Ce": {"effective_coordination_number": 3.87, "oxygen_bond_angstrom": 2.159, "share_of_its_oxygens_on_Si": 0.11, "share_of_its_oxygens_on_Hf": 0.78}}, "Si_O_Si_bridges": 44, "oxygens_on_one_Si": 8, "O_O_bonds": 0}, "structure_from_the_learned_potentials": {"cell_angstrom": [10.5, 10.5, 29.0], "elements": "O O Si O O O O O O Si Si O Si Si Si O O O Si O O O Si O O O Si Si O O Si O O O Si O Si O O Si O O O O O Si O Si O Si Si O O Si Si Si O O O O O Si O O O O Si Si O O O O Hf Hf O Hf O O Hf O Hf O O Hf Hf O Hf O Hf O O O O O O Hf O O O O O Hf O Hf O O Hf Hf O O Hf O O O O O O O O O Hf O O O O Hf O O Hf Hf Hf O O Hf O Hf Hf O O O O O Hf O O O O B O B O B O B Ce O Ce O O O O O B O B", "tags": "100001000111110101000100000111101001000111011101100111001001000100101010111212121111222121222211111122111121212122212122121122121111222222221122111111111111111111111", "positions_angstrom": [[5.111, 4.379, 10.199], [2.27, 1.735, 8.473], [4.449, 5.534, 6.276], [8.019, 7.15, 5.283], [8.524, 3.012, 6.508], [9.507, 4.779, 11.151], [5.318, 6.712, 5.535], [0.569, 9.319, 8.723], [6.514, 10.289, 7.773], [2.822, 0.733, 9.639], [10.35, 5.89, 12.013], [5.729, 8.371, 9.675], [0.88, 1.558, 11.594], [5.405, 2.706, 16.593], [6.81, 8.898, 8.591], [6.21, 5.622, 14.682], [5.598, 1.404, 5.91], [8.316, 9.061, 9.228], [6.651, 0.181, 6.175], [6.735, 7.722, 7.481], [9.37, 0.597, 7.927], [4.002, 0.728, 13.3], [8.494, 4.187, 7.62], [1.124, 5.967, 8.399], [9.398, 8.479, 6.974], [2.342, 7.92, 7.252], [1.857, 1.486, 6.885], [9.294, 3.415, 10.271], [4.089, 1.134, 10.544], [1.156, 5.139, 12.767], [7.034, 2.484, 12.093], [7.057, 4.287, 8.32], [3.765, 4.581, 12.504], [2.818, 5.676, 6.182], [5.484, 4.293, 8.665], [1.924, 2.677, 12.167], [4.62, 2.615, 6.408], [8.17, 0.663, 5.738], [8.886, 5.684, 7.204], [4.629, 7.844, 10.759], [3.005, 6.36, 15.285], [5.284, 6.562, 11.613], [1.88, 10.378, 6.654], [3.178, 7.228, 10.146], [10.372, 2.31, 10.647], [1.82, 6.262, 9.91], [4.791, 5.529, 7.871], [2.285, 4.242, 11.979], [4.502, 9.226, 11.664], [1.972, 9.331, 7.887], [1.638, 6.504, 6.932], [7.856, 2.781, 10.703], [0.045, 0.814, 12.766], [5.157, 4.909, 11.724], [9.27, 1.555, 6.603], [6.573, 7.714, 5.861], [0.615, 6.817, 10.882], [0.367, 1.914, 6.326], [4.869, 4.063, 5.676], [6.142, 1.108, 11.943], [4.868, 2.918, 8.01], [9.285, 6.987, 6.322], [3.149, 9.836, 8.879], [6.258, 3.91, 12.401], [9.59, 3.572, 8.648], [6.321, 9.27, 5.388], [4.686, 0.365, 11.87], [9.541, 9.507, 8.23], [1.663, 0.463, 10.738], [3.066, 2.214, 6.088], [2.173, 4.75, 10.434], [0.346, 6.641, 5.93], [3.635, 10.479, 18.155], [9.438, 6.703, 18.208], [7.838, 7.999, 18.909], [3.149, 0.715, 22.18], [2.329, 8.963, 18.309], [8.399, 9.806, 21.701], [2.03, 5.171, 18.802], [6.648, 7.401, 23.714], [8.809, 9.91, 19.455], [5.699, 8.504, 14.572], [1.187, 3.497, 17.924], [4.618, 5.515, 16.029], [10.149, 5.962, 22.191], [3.145, 4.588, 23.665], [8.402, 3.298, 23.287], [2.742, 6.672, 20.002], [4.9, 8.549, 23.285], [6.069, 5.87, 19.899], [1.4, 7.078, 21.899], [4.898, 1.833, 21.894], [4.899, 7.08, 21.896], [3.147, 9.839, 23.648], [4.471, 3.563, 15.619], [5.924, 7.526, 18.751], [8.707, 4.764, 18.853], [0.03, 0.695, 15.076], [4.998, 9.205, 18.858], [10.423, 5.672, 19.953], [10.147, 7.4, 23.714], [3.149, 5.962, 22.191], [2.942, 0.693, 20.004], [1.398, 2.071, 19.504], [5.921, 6.953, 16.882], [10.334, 0.571, 20.021], [6.648, 5.965, 22.188], [1.1, 2.276, 16.22], [10.153, 2.148, 23.708], [8.944, 10.201, 17.475], [8.399, 8.552, 23.286], [8.183, 9.778, 15.274], [8.404, 4.557, 21.708], [1.403, 1.832, 21.889], [1.394, 9.804, 21.701], [4.715, 1.649, 17.553], [6.651, 9.844, 23.657], [1.885, 10.261, 13.811], [4.904, 9.805, 21.702], [10.154, 4.59, 23.665], [1.658, 8.451, 19.98], [3.149, 2.145, 23.714], [1.76, 1.093, 17.728], [6.056, 3.973, 17.538], [4.895, 4.554, 21.708], [4.898, 3.298, 23.289], [6.289, 2.774, 19.927], [6.65, 4.591, 23.659], [8.107, 3.683, 17.224], [8.446, 1.288, 15.031], [5.008, 4.172, 19.547], [3.025, 3.568, 19.75], [8.398, 7.081, 21.897], [10.151, 0.713, 22.181], [6.649, 2.151, 23.71], [1.399, 8.548, 23.285], [6.649, 0.715, 22.182], [3.152, 7.398, 23.717], [10.148, 9.842, 23.656], [8.4, 1.832, 21.894], [10.253, 3.246, 20.033], [2.584, 1.656, 15.012], [1.402, 3.297, 23.287], [1.399, 4.553, 21.706], [4.163, 9.733, 16.145], [9.22, 8.029, 16.476], [8.025, 2.13, 13.332], [2.874, 0.726, 14.086], [6.856, 2.228, 15.942], [4.923, 9.104, 15.366], [9.468, 2.636, 16.157], [0.655, 0.356, 13.911], [8.646, 5.586, 16.48], [8.828, 9.351, 16.43], [7.535, 7.027, 14.987], [0.807, 6.279, 17.502], [0.943, 6.047, 15.182], [10.267, 8.291, 19.446], [8.066, 2.144, 18.494], [7.113, 0.554, 19.94], [3.868, 5.309, 17.97], [1.136, 4.129, 15.328], [7.157, 1.846, 19.439], [9.628, 6.544, 13.296], [9.735, 4.427, 19.755]]}, "structure_after_r2SCAN": {"cell_angstrom": [10.5, 10.5, 29.0], "elements": "O O Si O O O O O O Si Si O Si Si Si O O O Si O O O Si O O O Si Si O O Si O O O Si O Si O O Si O O O O O Si O Si O Si Si O O Si Si Si O O O O O Si O O O O Si Si O O O O Hf Hf O Hf O O Hf O Hf O O Hf Hf O Hf O Hf O O O O O O Hf O O O O O Hf O Hf O O Hf Hf O O Hf O O O O O O O O O Hf O O O O Hf O O Hf Hf Hf O O Hf O Hf Hf O O O O O Hf O O O O B O B O B O B Ce O Ce O O O O O B O B", "tags": "100001000111110101000100000111101001000111011101100111001001000100101010111212121111222121222211111122111121212122212122121122121111222222221122111111111111111111111", "positions_angstrom": [[5.092, 4.373, 10.189], [2.27, 1.735, 8.473], [4.449, 5.534, 6.276], [8.019, 7.15, 5.283], [8.524, 3.012, 6.508], [9.531, 4.82, 11.12], [5.318, 6.712, 5.535], [0.569, 9.319, 8.723], [6.514, 10.289, 7.773], [2.815, 0.732, 9.642], [10.383, 5.926, 11.966], [5.743, 8.358, 9.664], [0.884, 1.577, 11.612], [5.854, 2.826, 16.336], [6.81, 8.898, 8.591], [6.585, 5.85, 14.385], [5.598, 1.404, 5.91], [8.317, 9.062, 9.223], [6.651, 0.181, 6.175], [6.735, 7.722, 7.481], [9.37, 0.597, 7.927], [4.333, 0.803, 13.238], [8.494, 4.187, 7.62], [1.124, 5.967, 8.399], [9.398, 8.479, 6.974], [2.342, 7.92, 7.252], [1.857, 1.486, 6.885], [9.303, 3.449, 10.26], [4.1, 1.131, 10.515], [1.162, 5.155, 12.732], [7.083, 2.477, 11.971], [7.057, 4.287, 8.32], [3.77, 4.609, 12.491], [2.818, 5.676, 6.182], [5.484, 4.293, 8.665], [1.95, 2.691, 12.143], [4.62, 2.615, 6.408], [8.17, 0.663, 5.738], [8.886, 5.684, 7.204], [4.652, 7.826, 10.747], [3.445, 6.542, 15.063], [5.304, 6.544, 11.586], [1.88, 10.378, 6.654], [3.205, 7.221, 10.121], [10.314, 2.311, 10.723], [1.851, 6.265, 9.89], [4.791, 5.529, 7.871], [2.301, 4.255, 11.957], [4.536, 9.225, 11.625], [1.972, 9.331, 7.887], [1.638, 6.504, 6.932], [7.828, 2.876, 10.576], [0.14, 0.853, 12.881], [5.175, 4.893, 11.715], [9.27, 1.555, 6.603], [6.573, 7.714, 5.861], [0.662, 6.853, 10.855], [0.367, 1.914, 6.326], [4.869, 4.063, 5.676], [6.302, 1.054, 11.707], [4.868, 2.918, 8.01], [9.285, 6.987, 6.322], [3.149, 9.836, 8.879], [6.241, 3.843, 12.364], [9.59, 3.572, 8.648], [6.321, 9.27, 5.388], [4.827, 0.354, 11.766], [9.541, 9.507, 8.23], [1.638, 0.482, 10.729], [3.066, 2.214, 6.088], [2.182, 4.748, 10.41], [0.346, 6.641, 5.93], [4.052, 10.64, 17.914], [9.868, 6.821, 18.024], [8.268, 8.12, 18.64], [3.647, 0.842, 21.923], [2.717, 9.142, 18.051], [8.897, 9.933, 21.444], [2.492, 5.281, 18.619], [7.146, 7.528, 23.458], [9.283, 10.022, 19.223], [6.145, 8.76, 14.356], [1.541, 3.652, 17.766], [5.048, 5.644, 15.783], [10.646, 6.089, 21.934], [3.643, 4.715, 23.408], [8.9, 3.424, 23.031], [3.221, 6.835, 19.719], [5.398, 8.676, 23.028], [6.521, 5.988, 19.611], [1.898, 7.205, 21.642], [5.395, 1.96, 21.638], [5.397, 7.207, 21.64], [3.645, 9.966, 23.391], [4.959, 3.697, 15.334], [6.35, 7.661, 18.508], [9.178, 4.86, 18.619], [0.453, 0.724, 15.147], [5.41, 9.333, 18.572], [10.878, 5.782, 19.725], [10.645, 7.527, 23.457], [3.647, 6.088, 21.934], [3.426, 0.828, 19.764], [1.842, 2.2, 19.317], [6.337, 7.084, 16.64], [10.82, 0.675, 19.768], [7.146, 6.092, 21.931], [1.471, 2.457, 16.072], [10.651, 2.275, 23.451], [9.388, 10.307, 17.247], [8.897, 8.679, 23.029], [8.652, 9.855, 15.044], [8.902, 4.684, 21.451], [1.901, 1.959, 21.632], [1.892, 9.931, 21.444], [5.124, 1.835, 17.337], [7.149, 9.971, 23.4], [2.187, 10.422, 13.652], [5.402, 9.932, 21.445], [10.652, 4.717, 23.409], [2.112, 8.595, 19.733], [3.647, 2.272, 23.458], [2.204, 1.272, 17.531], [6.526, 4.105, 17.249], [5.392, 4.681, 21.452], [5.396, 3.424, 23.033], [6.804, 2.911, 19.651], [7.147, 4.718, 23.402], [8.556, 3.821, 16.979], [8.854, 1.38, 14.778], [5.486, 4.275, 19.298], [3.489, 3.701, 19.518], [8.895, 7.208, 21.64], [10.649, 0.84, 21.924], [7.147, 2.278, 23.454], [1.897, 8.675, 23.029], [7.147, 0.842, 21.926], [3.649, 7.525, 23.46], [10.646, 9.969, 23.399], [8.898, 1.959, 21.638], [10.699, 3.356, 19.873], [2.922, 1.822, 14.862], [1.9, 3.424, 23.03], [1.897, 4.68, 21.449], [4.509, 9.936, 15.868], [9.762, 8.151, 16.243], [8.17, 2.156, 13.121], [3.187, 0.857, 13.978], [7.288, 2.254, 15.739], [5.316, 9.336, 15.11], [9.867, 2.864, 15.756], [0.954, 0.426, 13.935], [9.056, 5.754, 16.284], [9.325, 9.46, 16.201], [7.951, 7.209, 14.814], [1.254, 6.409, 17.294], [1.385, 6.235, 15.08], [10.711, 8.396, 19.226], [8.587, 2.27, 18.223], [7.606, 0.689, 19.679], [4.3, 5.394, 17.708], [1.687, 4.323, 15.224], [7.67, 1.976, 19.173], [9.668, 6.666, 13.195], [10.177, 4.527, 19.56]]}, "run_times": ["melt and quench of 2 cells with the learned potential PET-MAD, 64 runs (165 atoms): 2,127 to 4,550 s each on 4 vCPUs (AMD EPYC, Intel Xeon).", "r²SCAN relaxation, 126 runs (165 atoms): 375 to 9,217 s each on 16 vCPUs (AMD EPYC, Intel Xeon).", "HSE06 single point, 3 runs (165 atoms): 893 to 955 s each on 16 vCPUs (Intel Xeon).", "r²SCAN relaxation, with no result as it passed its time limit: 21,604 s on 16 vCPUs (Intel Xeon)."]}